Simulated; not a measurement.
{"property": "capture of carriers at a defect's level", "host": "silicon", "formula": "Si", "space_group": "Fd-3m", "defect": "an interstitial B", "symbol": "B_i", "level": "(+1/0)", "series": ["Capture at the levels of B_i in silicon", "Capture at the (+1/0) level of B_i in silicon, alone and with a neighbouring defect", "Capture at the (+1/0) level of interstitials in silicon", "Capture at the (+1/0) level of interstitial B, in several hosts"], "method": "Every value is calculated by DFT, and not measured, in our plane-wave PAW DFT code. Each is under its method's name: the screened hybrid HSE06; DD-r²SCAN, which is r²SCAN with a share of 1/ε∞ = 0.089 of unscreened exact exchange; the middle-range hybrid HISS; or plain r²SCAN, whose gap is too narrow. The cell has 216 sites, on r²SCAN's lattice, with a shifted 2×2×2 k-mesh and smooth cutoffs centred on 300 eV (HSE06, DD-r²SCAN, HISS and r²SCAN). Each charge's start came from a search of many sites, shapes and spins in r²SCAN and HSE06. HSE06 relaxed those starts. To find two states that a downhill path joins, one charge's structure is then given the other charge and relaxed. Each method relaxed both states at those spins, and followed each along the line through the minima, with closed shells kept unpolarised. Lower electronic states were searched for at both minima's structures, and not at the other points. The points take a looser SCF tolerance than the default, which moved a test's energy by under 0.2 meV. Where the carrier leaves its orbital on the defect, the difference of the two curves is extended as a straight line. Levels have Kumagai and Oba's correction (Phys. Rev. B 89, 195205), and count from that method's own band edges. Cross-sections follow Alkauskas, Yan and Van de Walle (Phys. Rev. B 90, 075202), on each method's anharmonic curves. All take HSE06's electron–phonon coupling with the bands within 26 meV of the edge, uncorrected for the cell's charge, and a point charge's Sommerfeld factor at HSE06's harmonic mean mass. That analysis is by our own code. There is no spin–orbit coupling, dispersion term, vibrational entropy or narrowing of the gap by vibrations.", "lab_check": {"result": "This kind missed most of the marks that were set before it was compared with measurements. Only its levels passed. The figures are HSE06's, mostly for Si, Ge and GaN, and no gate oxide or silicon nitride was checked.", "levels": "Passed in HSE06 and DD-r²SCAN, and missed in the other two. 55 of 57 were found, and missed by 0.13 eV on average (10% of the gap), and by up to 0.67. DD-r²SCAN's missed by 0.13, HISS's by 0.18 and r²SCAN's by 0.28. Differences within a host missed by 0.14 eV, which is 90% of their mean size, though those over 0.2 eV had the right sign in 93% of pairs. The only three in oxides (Ga₂O₃ and ZnO) were all about 0.4 eV too shallow (34 to 71% of their depth). HSE06's gaps of GaN and AlN are 8% too narrow, and the other hybrids' 5 to 16% too wide. Oxides' gaps may be further off.", "relaxation_energies": "Missed. 20 were too large by 0.17 eV on average (53% of the measured mean), as an offset and not a factor, and the other hybrids' were larger still. In GaN about 0.07 eV of that comes from how the measured ones are defined. Changes within a host were good to 28%, and those over 0.1 eV had the right sign in 96% of pairs. Ten phonon energies were 37% too low, largely as they leave out the ions beyond the cell.", "light": "Missed. All 16 energies were too low, by 0.45 eV on average (17%; DD-r²SCAN's missed by 12% and HISS's by 11%) and by up to 1.3 in ZnO, though changes over 0.2 eV within a host all had the right sign. Ten widths in GaN were within 11% on average, but their order was unreliable.", "cross_sections": "Missed badly. 30 of 44 got a value. The 16 that release under three times their relaxation energy were off by a median factor of 10, and by up to 10⁵. The other 14 were off by a median factor of about 6,000, and by up to 10¹⁰ or more, nearly all too low, as were all 7 at attractive centres.", "barriers": "Missed. The cross-sections' own had a value for only 11, which missed by 0.02 eV on average, or as much as their size. Of the 16 classical barriers on the curves, 8 were under 0.1 eV, and the rest were 0.12 to 2.3 eV. So a high barrier or a small cross-section here doesn't show that the real capture is slow."}, "known_error": "A random sample, of 69 levels of 25 defects, was repeated in HSE06 in a cell about twice as large, at one k-point. In gaps over 2 eV the levels moved by 0.3% of the gap on average, the relaxation energies by 1.5% of their mean and the barriers by 5% of theirs. In narrower gaps those were 1.3%, 7% and 27%, the last mostly in a few cases. Cross-sections typically moved under twofold, but at worst by over 10⁵ (in Ge). By the later, fuller set of those repeats, about one in nine distances between the minima, and one in seven Huang–Rhys factors, moved by 10% or more. Searching 26 crossings in all coordinates changed their barriers by about 20% of their mean, and lowered 5 by over 0.1 eV. In a small cell, VASP's HSE06 repeated 172 sums of the two relaxation energies to 0.3% of their mean in the wider gaps, and to 0.5% in the narrower. In one more it ended in another electronic state, and was 55% higher. A barrier that rests on an extended curve is rough. Searching 47 defects again, with three times the random moves, found a state that was over 0.1 eV lower at 5 of their 154 stable charges (3%), all in oxides.", "definitions": "Q is the mass-weighted distance along the straight line from the higher charge's minimum (x = 0) to the lower's (x = 1). A charge's relaxation energy is its energy at the other's structure above its own minimum. Its phonon energy is from the cell's curvature along Q about that minimum, and its Huang–Rhys factor counts the phonons in its relaxation. A barrier on the curves is the least classical energy at which the two states meet, with the carrier at its band's edge. Tunnelling or a crossing off the line can make a real activation energy far lower, and a repulsive centre's field adds to it. Marcus's is (released − λ)²/4λ, for the mean relaxation energy λ, where the two are within twofold. A capture is inverted if it releases more than the final charge's relaxation energy. Light's energies are vertical ones, between the level and that band's edge. They're given where they lie in the gap and both charges keep the carrier on the defect, and don't show that it glows. A width is at half height, for a Gaussian. It takes one vibration along the line for all those in the cell, and so is narrower than they would give wherever soft and stiff ones both take part. A cross-section is for direct capture by many phonons alone, into one final structure, and is the coefficient over √(3kT/m), with the density-of-states mass. It leaves out capture through excited or hydrogen-like states, other vibrations, Auger capture and light, so a real one can be far larger. The carrier is taken to be in its band, though many oxides trap holes by themselves. A host's atom between the sites, with an empty site beside it, has sometimes just swung aside by about 1 Å, with its bonds whole. A small v is a vacancy.", "notes_with_values_in_HSE06_unless_they_name_another_method": ["Some of these results are doubtful; see the notes after them."], "band_gap_eV": {"HSE06": 1.14, "DD-r²SCAN": 1.15, "HISS": 1.42, "r²SCAN": 0.77}, "level_above_valence_band_eV": {"HSE06": 0.98, "DD-r²SCAN": 0.89, "HISS": 1.1, "r²SCAN": 0.7}, "distance_between_the_minima_u½Å": {"HSE06": 4.78, "DD-r²SCAN": 4.77, "HISS": 4.71, "r²SCAN": 4.77}, "longest_move_of_an_atom_Å": {"HSE06": 0.57, "DD-r²SCAN": 0.58, "HISS": 0.58, "r²SCAN": 0.58}, "states": [{"charge": 1, "net_spin_μB": 0, "structure_in_HSE06": "One Si lies between the sites, with 1 B at 2.01 Å and 9 Si at 2.51 to 2.99 Å. One B lies on a 4-fold site of Si, with 5 Si at 2.01 to 2.25 Å. Those two atoms are 2.01 Å apart.", "relaxation_energy_eV": {"HSE06": 0.72, "DD-r²SCAN": 0.69, "HISS": 0.74, "r²SCAN": 0.64}, "phonon_energy_meV": {"HSE06": 29, "DD-r²SCAN": 29, "HISS": 28, "r²SCAN": 29}, "Huang_Rhys_factor": {"HSE06": 25.0, "DD-r²SCAN": 24.0, "HISS": 26.0, "r²SCAN": 22.0}}, {"charge": 0, "net_spin_μB": 1, "structure_in_HSE06": "One Si lies between the sites, with 1 B at 1.98 Å and 6 Si at 2.36 to 2.75 Å. One B lies 0.59 Å from a 4-fold site of Si, with 4 Si at 1.98 to 2.13 Å. Those two atoms are 1.98 Å apart.", "relaxation_is_a_rough_one_from_an_extended_curve_in": "HSE06, DD-r²SCAN, HISS and r²SCAN", "relaxation_energy_eV": {"HSE06": 0.65, "DD-r²SCAN": 0.67, "HISS": 0.84, "r²SCAN": 0.54}, "phonon_energy_meV": {"HSE06": 21, "DD-r²SCAN": 22, "HISS": 23, "r²SCAN": 21}, "Huang_Rhys_factor": {"HSE06": 31.0, "DD-r²SCAN": 31.0, "HISS": 36.0, "r²SCAN": 26.0}}], "electron_capture": {"reaction": "B_i(+1) + e⁻ → B_i(0)", "centre": "attractive", "energy_released_eV": {"HSE06": 0.16, "DD-r²SCAN": 0.25, "HISS": 0.32, "r²SCAN": 0.08}, "barrier_rests_on_an_extended_curve_in": "HSE06, DD-r²SCAN, HISS and r²SCAN", "barrier_on_the_curves_eV": {"HSE06": 0.15, "DD-r²SCAN": 0.12, "HISS": 0.13, "r²SCAN": 0.17}, "Marcus's_barrier_eV": {"HSE06": 0.1, "DD-r²SCAN": 0.07, "HISS": 0.07, "r²SCAN": 0.11}, "absorbed_light_that_frees_the_carrier_eV": {"HSE06": 0.87, "DD-r²SCAN": 0.94, "HISS": 1.05, "r²SCAN": 0.72}, "doubts_on_the_cross_section": "An attractive centre often captures much faster through its hydrogen-like states.", "direct_multiphonon_cross_section_at_300_K_cm²": {"HSE06": 8.3e-16, "DD-r²SCAN": 4e-15, "HISS": 2.2e-15, "r²SCAN": 4.4e-16}, "its_range_among_the_hybrids_in_decades": 0.7, "in_HSE06": {"coupling_eV_per_u½Å": 0.025, "coupling_taken_at": "B_i(0)", "Sommerfeld_factor_at_300_K": 7.4, "coefficient_at_300_K_cm³_per_s": 1.7e-08, "cross_section_cm²": {"150 K": 9.7e-18, "450 K": 3.1e-15}, "its_activation_energy_near_300_K_eV": 0.11}}, "hole_capture": {"reaction": "B_i(0) + h⁺ → B_i(+1)", "centre": "neutral", "energy_released_eV": {"HSE06": 0.98, "DD-r²SCAN": 0.89, "HISS": 1.1, "r²SCAN": 0.7}, "barrier_on_the_curves_eV": {"HSE06": 0.14, "DD-r²SCAN": 0.09, "HISS": 0.36, "r²SCAN": 0.0}, "Marcus's_barrier_eV": {"HSE06": 0.03, "DD-r²SCAN": 0.02, "HISS": 0.03, "r²SCAN": 0.0}, "emitted_light_eV": {"HSE06": 0.26, "DD-r²SCAN": 0.21, "HISS": 0.36, "r²SCAN": 0.05}, "its_width_at_0_K_eV": {"HSE06": 0.16, "DD-r²SCAN": 0.16, "HISS": 0.17}, "direct_multiphonon_cross_section_at_300_K_cm²": {"HSE06": 9.9e-17, "DD-r²SCAN": 2.9e-16, "HISS": 3.8e-18}, "its_range_among_the_hybrids_in_decades": 1.9, "in_HSE06": {"coupling_eV_per_u½Å": 0.017, "coupling_taken_at": "B_i(0)", "Sommerfeld_factor_at_300_K": 1.0, "coefficient_at_300_K_cm³_per_s": 1.5e-09, "cross_section_cm²": {"150 K": 2.5e-17, "450 K": 2.2e-16}, "its_activation_energy_near_300_K_eV": 0.05}}, "agreement_between_methods": {"the_level_lies": {"in the gap's upper half": "HSE06, DD-r²SCAN, HISS and r²SCAN"}, "the_lower_barrier_on_the_curves_is": {"neither, within 0.05 eV or both too high": "HSE06 and DD-r²SCAN", "the electron's": "HISS", "the hole's": "r²SCAN"}, "the_electron's_capture_is": {"not inverted": "HSE06, DD-r²SCAN, HISS and r²SCAN"}, "the_hole's_capture_is": {"inverted": "HSE06, DD-r²SCAN, HISS and r²SCAN"}, "range_of_λ_among_the_hybrids_as_percent_of_its_mean": 15}, "atoms_in_HSE06": {"orbital_that_takes_the_carrier": "By Löwdin's projections at x = 0.6 and one k-point, which can make like atoms differ, it has 23% on B1 (mostly p), 15% on Si5 (mostly p) and 6% on Si1 (mostly p), and 10% on the half of the atoms that is furthest from the defect.", "bonds_and_near_distances_that_change_most_Å_from_+1_to_0": ["Si5–B1 2.250 → 3.258", "Si1–Si7 2.530 → 2.749", "Si8–Si1 2.530 → 2.706", "Si6–Si1 2.530 → 2.706", "Si1–Si5 2.510 → 2.358", "Si5–Si7 2.475 → 2.351"], "columns": "atom | place at x = 0, in Å from the defect's middle | move to x = 1, in Å | moments at x = 0 and 1, in μB", "nearest_atoms": ["B1 | 0.58 -0.58 -0.58 | -0.33 -0.33 -0.33 | 0.00 0.26", "Si1 | -0.58 0.58 0.58 | 0.41 -0.13 -0.12 | 0.00 0.08", "Si2 | 1.79 -1.79 -1.79 | -0.04 -0.08 -0.08 | 0.00 0.04", "Si3 | -0.69 -1.93 0.69 | -0.08 -0.06 -0.07 | 0.00 0.05", "Si4 | -0.70 0.69 -1.93 | -0.08 -0.07 -0.06 | 0.00 0.05", "Si5 | 1.93 0.69 0.69 | 0.13 0.31 0.31 | 0.00 0.12", "Si6 | -2.17 -0.59 2.17 | 0.09 0.04 -0.07 | 0.00 0.00", "Si7 | 0.59 2.17 2.17 | 0.03 0.15 0.15 | 0.00 0.04", "Si8 | -2.17 2.17 -0.59 | 0.09 -0.08 0.04 | 0.00 0.00", "Si9 | -0.81 3.55 0.81 | 0.02 -0.02 0.02 | 0.00 0.00", "Si10 | -0.81 0.81 3.55 | 0.02 0.02 -0.02 | 0.00 0.00", "Si11 | -3.56 0.81 0.81 | 0.04 -0.01 -0.01 | 0.00 0.00"]}, "curves_in_HSE06": {"columns": "x | Q in u½Å | the cell's energy in eV above its own minimum, of B_i(+1) | of B_i(0). Brackets mark a point that the curve leaves out, as one charge's electrons are changing their state there or before it, and a dash one that wasn't obtained.", "points": ["-0.64 | -3.06 | 2.690 | –", "-0.53 | -2.52 | 1.467 | –", "-0.39 | -1.86 | 0.620 | –", "-0.32 | -1.55 | 0.380 | (0.464)", "0.00 | 0.00 | 0.000 | (0.146)", "0.20 | 0.96 | 0.062 | (0.164)", "0.40 | 1.91 | 0.192 | (0.244)", "0.60 | 2.87 | 0.348 | 0.150", "0.80 | 3.82 | 0.521 | 0.044", "1.00 | 4.78 | 0.717 | 0.000", "1.37 | 6.52 | 1.195 | 0.188", "1.64 | 7.85 | 1.715 | 0.614", "1.96 | 9.36 | (2.254) | 1.212", "2.48 | 11.87 | – | 2.823"]}, "host_crystal": {"primitive_cell_Å": ["0.0000 2.7221 -2.7221", "-2.7221 -2.7221 0.0000", "0.0000 2.7221 2.7221"], "supercell_matrix": [[-3, -6, -3], [-3, 0, 3], [-3, 0, -3]], "nearest_image_Å": 16.3, "means_over_directions_in_HSE06": {"optical_permittivity": 11.22, "static_permittivity": 11.2}, "masses_of_one_band_and_valley_in_HSE06": {"electron": {"density_of_states": 0.32, "harmonic_mean": 0.26}, "hole": {"density_of_states": 0.57, "harmonic_mean": 0.22}}}, "notes_on_the_results": {"notes_with_values_in_HSE06_unless_they_name_another_method": ["In B_i(+1) the added B has taken a site of Si, and the atom between the sites is the Si that it ousted.", "B_i(0) is never the lowest charge (a negative U), by at least 0.09 eV: +1 and -1 are equal at 0.89 eV from the valence band's edge.", "In HSE06 the carrier changes its orbital on the defect between the minima. The curves keep to one orbital, so barriers beyond that change are less sure.", "In DD-r²SCAN and HISS the curves leave out one or more points at or between the minima, from where the energy or slope breaks from their trend, so barriers beyond that are less sure."]}, "run_times": ["HSE06 relaxation and search for lower electronic states in our DFT code, 3 runs (217 atoms): 24 to 37 s each on one H200.", "HSE06 in our DFT code: both charges' relaxations, the points of both curves, and the searches for lower electronic states (217 atoms): 274 s on one H200.", "HSE06 relaxation of the perfect supercell, and band edges in the primitive cell, in our DFT code (216 atoms): 23 s on one H200.", "HSE06 electron–phonon couplings with the band edges in our DFT code (217 atoms): 196 s on one H200.", "DD-r²SCAN in our DFT code: both charges' relaxations, the points of both curves, and the searches for lower electronic states (217 atoms): 351 s on one H200.", "DD-r²SCAN relaxation of the perfect supercell, and band edges in the primitive cell, in our DFT code (216 atoms): 19 s on one H200.", "HISS in our DFT code: both charges' relaxations, the points of both curves, and the searches for lower electronic states (217 atoms): 294 s on one H200.", "HISS relaxation of the perfect supercell, and band edges in the primitive cell, in our DFT code (216 atoms): 29 s on one H100.", "r²SCAN in our DFT code: both charges' relaxations, the points of both curves, and the searches for lower electronic states (217 atoms): 3,001 s on 32 vCPUs (Intel Xeon).", "r²SCAN relaxation of the perfect supercell, and band edges in the primitive cell, in our DFT code (216 atoms): 36 s on 32 vCPUs (AMD EPYC)."]}